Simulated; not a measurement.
{"formula": "MgCN2", "space_group": "R-3m", "property": "point defect", "of": {"defect": "Sc on Mg's site"}, "method": {"name": "DD-RSH-CAM supercell at one k-point, with the atoms held where r²SCAN left them after a search in PBEsol, and corrected for its size", "program": "VASP 6.6.1, with our DFT code for the band gap and the permittivities, and pydefect 0.10.1 for the correction", "known_error": "Seventeen donors' levels were 0.19 eV from measured ones on average, but the six deeper than 0.1 eV were 0.4 off and the worst 1.7."}, "notes": ["Charges from +1 to −3 were calculated, in a supercell of 60 atoms whose images lie 9.5 Å apart. There, at one mean-value k-point, away from Γ, VASP relaxed 18 defect structures with PBEsol, and then, with r²SCAN, the best at each charge that the defect held. A relaxation stops, often at its first step in the second functional, once it is predicted to gain under 4 meV more in the first or 8 meV in the second, and that gain is counted. One that runs out of steps may have up to 50 meV left. The size correction (after Kumagai and Oba) uses a static permittivity of 6.1 to 12.1 by axis.", "Where Sc has a partly filled d or f shell, its levels are less sure, since its structures and spins are r²SCAN's, and a hybrid too can misplace such a shell.", "Only the nearest neighbours are listed, so longer bonds may be left out.", "The remaining notes are on the crystal's structure and ground state.", "The gap in r²SCAN is typically 20 to 30% too narrow, by our tests."], "caution": "Some of these results are doubtful; see the notes after them.", "values": {"host_band_gap_eV": 6.73, "stable_charges": [1, -1, -2, -3], "further_charges_may_be_stable": true, "transition_levels": [{"charges": "+1/-1", "above_valence_band_eV": 4.96, "below_conduction_band_eV": 1.78}, {"charges": "-1/-2", "above_valence_band_eV": 5.49, "below_conduction_band_eV": 1.24}, {"charges": "-2/-3", "above_valence_band_eV": 6.32, "below_conduction_band_eV": 0.41}]}, "structure": {"cell": {"a": 3.264, "c": 14.125}, "sites": [["Mg", "3a", 0, 0, 0], ["C", "3b", 0, 0, 0.5], ["N", "6c", 0, 0, 0.4134]], "relaxed_in": "r²SCAN", "starting_structure": "a calculated one from the Materials Project"}, "ground_state": {"method": "r²SCAN", "program": "our DFT code", "energy_above_hull_meV_per_atom": 0, "magnetic_order": "none"}, "notes_on_the_results": {"notes": ["VASP then ran DD-RSH-CAM on five of the defect's structures and on the perfect cell, with the atoms held. Those are the states that were stable in r²SCAN or might become so, and the hybrid hasn't tested any other charge. The valence-band top is the perfect cell's highest level, moved by r²SCAN's step from its k-point to the true top, and the gap of 6.7 eV is DD-RSH-CAM's by our DFT code. DD-RSH-CAM's share of exact exchange falls from 100% at short range to 31% at long range, which is the inverse of the crystal's electronic permittivity, and is half way between at 0.3 Å.", "As the Fermi level rises through the gap, the defect's charge goes from +1 to −1, then −2, then −3. (+1/−1) lies 4.96 eV above the valence-band top and 1.78 eV below the conduction-band bottom. It takes more than one electron at once, but there the charge 0 lies 0.10 eV higher, so near that a negative U isn't shown. (−1/−2) lies 5.49 eV above the valence-band top and 1.24 eV below the conduction-band bottom. (−2/−3) lies 6.32 eV above the valence-band top and 0.41 eV below the conduction-band bottom.", "Counting from the valence-band top, the study from r²SCAN's energies, in HSE06's gap of 5.1 eV, has (+1/−1) at 3.75 eV; (−1/−2) at 4.78 eV. That puts (+1/−1) 1.34 eV and (−1/−2) 0.30 eV below HSE06's conduction-band bottom.", "At a charge of +1, it has 6 N at 2.21 Å, where Mg had 6 N at 2.20 Å. At a charge of −1, it has 6 N at 2.12 to 2.45 Å and 2 C at 2.42 Å, where Mg had 6 N at 2.20 Å, and lies 0.4 Å off the site. At a charge of −2, with one unpaired electron and 75% of the atoms' spin on two C, one Sc and two N, it has 6 N at 2.05 to 2.35 Å, where Mg had 6 N at 2.20 Å, and 2 C atoms have moved 0.8 Å off their sites. At a charge of −3, it has 5 N at 2.07 to 2.36 Å and 3 C at 2.47 Å, where Mg had 6 N at 2.20 Å, and lies 0.3 Å off the site, and 2 C atoms have moved 0.8 Å off their sites.", "At a charge of −2, DD-RSH-CAM leaves a force of 1.1 eV/Å, net of any in the perfect cell, on an atom, so that state might gain up to some tenths of an eV by relaxing.", "In the study in r²SCAN, the last electron at a charge of −2 and −3 is bound hardly more deeply, if at all, than one that traps itself in the perfect crystal, which gains 0.82 eV with its self-interaction avoided. So it may belong or pass to the host, and those charges may not be stable.", "The remaining notes are on the crystal's structure and ground state.", "Learned potentials relaxed some other structures of this formula and put them higher, and DFT didn't calculate them, so one may still be lower."]}, "run_times": {"this_property": ["Our DFT code, r²SCAN DFPT permittivity and Born charges with their ground state (4 atoms, 196 k-points, 196-point k-mesh for the density and further k-points of its own for the field's response): 6 s on 4 vCPUs (AMD EPYC).", "Our DFT code, RPA@r²SCAN dielectric matrix at one q-point with its ground state (4 atoms, 16 k-points, 390 empty bands, 150 eV screening cutoff): 3 s on 4 vCPUs (AMD EPYC).", "Our DFT code, DD-RSH-CAM single point (4 atoms, 108 k-points): 3 s on 16 vCPUs (AMD EPYC).", "Our DFT code, DD-RSH-CAM's screened stand-in single point with band energies (4 atoms, 108 k-points, bands at 3 k-points): 7 s on 16 vCPUs (AMD EPYC).", "Our DFT code, r²SCAN single point (4 atoms, 196 k-points): 2 s on 4 vCPUs (AMD EPYC).", "Our DFT code, HSE06 single point with band energies (4 atoms, 108 k-points, bands at 3 k-points): 5 s on 16 vCPUs (AMD EPYC).", "Our DFT code, r²SCAN single point with band energies (4 atoms, 392 k-points, bands at 4 k-points): 2 s on 4 vCPUs (AMD EPYC).", "Our DFT code, r²SCAN DFPT Γ-point phonons, permittivity and Born charges with their ground state (4 atoms, 196 k-points, 196-point k-mesh for the density and further k-points of its own for the field's response): 5 s on 4 vCPUs (AMD EPYC).", "pydefect, finite-size charge corrections, 23 runs: 2 to 3 s each on 4 vCPUs (AMD EPYC), summing to 48 s.", "Its runs, timed or not, include those on the perfect crystal, and the semilocal search for the defect's structures."]}}